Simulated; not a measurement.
{"formula": "Ba3Au2Al3", "space_group": "Cmcm", "property": "Mössbauer parameters", "of": {"nucleus": "197Au"}, "method": {"name": "r²SCAN", "program": "dft", "known_error": "Those of linear gold(I) were 11 to 38% too small, and those of square-planar gold(III) up to 1.9 mm/s off, most of all where the measured one is near zero."}, "notes": ["Spin–orbit coupling is left out, which can move the gradients at and beside Au. In our tests it moved some heavy elements' by next to nothing, and Bi's in Bi₂Se₃ by over half.", "The line was fitted to shifts from −1.47 to +2.45 mm/s, so one outside that range may be further off."], "structure": {"cell": {"a": 4.525, "b": 12.395, "c": 16.929}, "sites": [["Ba", "4c", 0, 0.1483, 0.25], ["Ba", "8f", 0, 0.4584, 0.1047], ["Au", "8f", 0, 0.2538, 0.6119], ["Al", "4c", 0, 0.8472, 0.25], ["Al", "8f", 0, 0.1923, 0.035]], "relaxed_in": "r²SCAN", "starting_structure": "a calculated one from the Alexandria database"}, "values": {"sites": {"Au": {"isomer_shift_mm_per_s": null, "quadrupole_splitting_mm_per_s": 2.78, "Vzz_1e21_V_per_m2": 25.0, "asymmetry": 0.54, "Vzz_axis": "at 65° to its shortest bond (to Al)"}}}, "ground_state": {"method": "r²SCAN", "program": "dft", "energy_above_hull_meV_per_atom": 93, "magnetic_order": "none"}, "notes_on_the_results": {"notes": ["The parameters are for atoms at rest. Velocities are for the γ ray of 77.3 keV. The splitting has the sign of eQVzz, for the ground level's tabulated quadrupole moment Q of +547 mb (Stone, IAEA, INDC(NDS)-0833, 2021).", "At Au the isomer shift comes out as +5.35 mm/s.", "By Löwdin's projections in the DFT code, Au's d orbitals hold 9.59 electrons, and dxy + dx²−y² − (dxz + dyz)/2 − dz² is −0.05, with z along the axis of Vzz. These counts move charge from anions to cations, so they compare only between sites with like neighbours, and to about 0.03 electron. A positive imbalance makes Vzz more positive, but uneven p orbitals, which aren't counted, often outweigh it.", "The isomer shift is against a source in Pt, from the density at the nucleus by a straight line that is fitted to the measured shifts of 12 sites. It misses those by nearly a fifth of their range, so the shift isn't given as a value."]}, "run_times": {"this_property": ["r²SCAN single point with electric field gradients (16 atoms, 480 k-points): 1.7 min on 4 vCPUs (Intel Xeon).", "r²SCAN single point with electric field gradients on a coarser k-mesh as a check (16 atoms, 192 k-points): 90 s on 4 vCPUs (Intel Xeon).", "r²SCAN single point (16 atoms, 192 k-points): 26 s on 16 vCPUs (Intel Xeon).", "Together these used 20 vCPU-minutes."]}}